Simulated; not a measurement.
{"property": "adsorption energy", "adsorbate": "InI3", "adsorbate_name": "indium triiodide", "adsorbate_formula": "I3In", "surface": "bare Cu(111)", "series": ["Adsorption of compounds of In on bare Cu(111), changing the ligands", "Adsorption of the compounds MI3 on bare Cu(111), changing the central atom M", "Adsorption of InI3 on the metals, nitrides and oxides that meet in selective deposition, changing the surface"], "definition": "The energy of the slab with one adsorbate, less those of the relaxed clean slab and the free adsorbate, so that a negative one means binding. It has no zero-point, thermal or spin–orbit term.", "method": "Plane-wave PAW DFT in our DFT code, with a dipole correction and Gaussian smearing of 0.2 eV, extrapolated to none. r²SCAN+rVV10 relaxed the slabs at a cutoff of 570 eV with a shifted 2×2 mesh, and their energies are single points with a shifted 4×4 mesh. rev-vdW-DF2 and vdW-DF2 each relaxed the lowest structure and its references again, with no search of its own (so a looser form may be lower in it) and with the slab scaled to its own lattice, at 510 eV (570 for vdW-DF2). VASP 6.6.1 repeated the main single points at 600 eV, from two starts of the spins and with a free moment. Its slabs had real-space projectors, and each of their starts began with a rough run in RPBE. The free adsorbate is in a box, at Γ with 0.01 eV of smearing. Our DFT code's cutoffs are the middle of a smooth edge, and its single points have its search for lower electronic states. The slab's runs have no spin.", "slab": "The slab was cut from the bulk crystal, with 4 atomic layers. The lowest 2 are held at the bulk's places. Its cell has 64 Cu, and one adsorbate on one side, which is 1.14 per nm².", "search": "The learned potential PET-MAD with D3 and another learned potential proposed poses from 208 starts and 48 further moves. DFT took a few steps in 12 trials, and went on to relax 4. The search was for the whole molecule, and didn't look for its reactions, whose products may lie much lower. Starts were put in contact, so a barrier may lie between the gas and a structure here.", "known_errors": "Against 16 measured energies of NH₃ and small organic molecules on Cu, Ag, Au and Pt, r²SCAN+rVV10 failed our check. It missed them by 0.22 eV on average (31% of their mean), always binding too strongly, and changes between like cases by 0.22 eV (42%). The other methods' errors in the energies were 11% in rev-vdW-DF2, 34% in vdW-DF2 and 55% in RPBE (4 cases). None of those adsorbates had In. Against the RPA on its own structures, on Cu, Ru, Mo and TiN, r²SCAN+rVV10 bound molecules more strongly by 0.42 eV on average (44%, in 38 cases), and atoms and radicals by 0.45 eV (12%, in 17). rev-vdW-DF2 did so by 21% and 13%. In 70 random cases, two searches that were at least as thorough as this one differed by over 0.05 eV in five (by up to 1.2 eV, or about 50%), and in a sixth only one of them found a minimum with the molecule whole. So a lower structure is missed in a few per cent or more. In 25 cases, 1.3 to 2 times the area moved the energy by 0.02 eV on average (1%), and 0.19 at most. On ten metallic faces two more held layers moved CO's and O's energies by 0.06 eV on average (2%), and by 0.13 at most.", "notes": ["The energies count from a single molecule, but its vapour can be largely dimers or larger clusters, from which it would bind less strongly."], "doubts": ["Some of these results are doubtful; see the notes after them."], "adsorption_energy_eV": {"r²SCAN+rVV10": -3.37, "rev-vdW-DF2": -3.05, "vdW-DF2": -2.33, "r²SCAN+rVV10 in VASP": -3.34}, "agreement": "The 3 functionals agree on the sign. They span 1.04 eV, or 31% of r²SCAN+rVV10's value.", "lower_product_from_another_start": {"about": "So in r²SCAN+rVV10 the whole adsorbate is at best metastable. The barrier to this wasn't calculated and may be high, and other products may lie lower.", "binding": "It is split into In (bonded to the surface's Cu) and 3 × I (bonded to the surface's Cu). Within the adsorbate 3 I–In bonds opened.", "energy_from_the_same_zero_eV": {"r²SCAN+rVV10": -4.14, "rev-vdW-DF2": -3.67, "vdW-DF2": -2.52}}, "in_r²SCAN+rVV10": {"geometry": {"about": "A bond here is a distance within 0.4 Å of the sum of two covalent radii, or 0.3 Å with H.", "binding": "3 of its I are each bonded to 3 Cu of the surface.", "bonds_to_the_surface": {"adsorbate I (which had bonds to 1 In) to surface Cu": {"ang": [2.73, 2.73, 2.73, 2.76, 2.76, 2.77, 2.8, 2.81, 2.81], "bond_index_ICOBI": [0.15, 0.14, 0.14, 0.13, 0.13, 0.12, 0.13, 0.12, 0.12]}}, "height_of_its_lowest_I_over_the_outermost_Cu_ang": 2.36, "its_most_changed_bonds_free_and_adsorbed_ang": {"I–In": [[2.644, 3.156], [2.644, 3.155], [2.644, 3.139]]}, "largest_move_in_the_slab_but_for_H_ang": {"Cu": 0.05}, "shortest_distance_to_its_periodic_images_ang": 6.49}, "parts_of_the_energy_eV": {"straining_the_slab": 0.05, "straining_the_adsorbate": 3.0, "between_its_periodic_images_without_the_slab": 0.01, "joining_the_two_in_those_shapes": -6.43}, "rVV10's_term_within_the_whole_eV": -0.81, "bader_charges_e": {"net_on_the_adsorbate's_atoms": -0.65, "at_its_closest_bonds_before_and_after": {"adsorbate I (which had bonds to 1 In)": [-0.37, -0.41], "surface Cu": [-0.03, 0.05]}}, "dipole_of_the_free_adsorbate_debye": 0.01, "work_function_clean_and_covered_eV": [4.93, 3.98], "d_band_centre_of_the_clean_site_from_the_fermi_level_eV": {"Cu": -2.6}, "vibrations": {"about": "Harmonic and unscaled. The slab is fixed but for atoms bonded to the adsorbate (unless 6.5 or more times as heavy as their partner), so some modes are partly the slab's. The zero-point change is with all of it fixed. The adsorbed list has only modes with over 12% of their kinetic energy on the adsorbate, so it may lack the Cu–I stretching against the surface, in which mostly the slab's lighter atom moves. Modes against the surface are rough, and those under 100 cm⁻¹ aren't listed.", "free_per_cm": [229, 228, 148], "adsorbed_per_cm": [106], "change_of_zero_point_energy_on_adsorption_eV": 0.0}, "structure": {"about": "In Å, from the slab's nearest atom, with z along the outward normal.", "cell_ang": [[10.07, 0.0, 0.0], [-5.035, 8.721, 0.0], [0.0, 0.0, 27.0]], "adsorbate": ["In -0.03 -2.95 4.12", "I -1.37 -5.15 2.33", "I -1.25 -0.66 2.33", "I 2.57 -2.99 2.33"], "nearest_atoms_of_the_slab": ["Cu 0.00 0.00 0.00", "Cu 2.50 -4.42 0.00", "Cu -2.57 -4.38 0.00", "Cu -1.28 -6.60 -0.02", "Cu 3.78 -2.19 -0.02", "Cu -2.57 -0.01 -0.02", "Cu -1.29 -2.19 -0.02", "Cu 1.26 -2.20 -0.03", "Cu -0.03 -4.40 -0.02", "Cu 5.02 -4.39 -0.06", "Cu -3.81 -6.56 -0.06", "Cu -1.27 2.17 -0.06", "Cu 1.24 -6.58 -0.06", "Cu 2.50 -0.01 -0.06", "Cu -3.81 -2.20 -0.06"]}}, "as_the_other_functionals_relaxed_it": {"rev-vdW-DF2": {"lattice_longer_by_percent": 1.3, "bond_from_its_I_to_Cu_ang": 2.75}, "vdW-DF2": {"lattice_longer_by_percent": 5.4, "binding": "3 of its I are each bonded to 2 Cu of the surface.", "bond_from_its_I_to_Cu_ang": 2.88}}, "orbital_levels_from_the_vacuum_eV": {"about": "An empty level within 1.2 eV of the vacuum is left out.", "r²SCAN+rVV10": {"free_adsorbate": {"highest_filled": -7.02, "lowest_empty": -3.58}}}, "notes_on_the_results": {"doubts": ["It counts as whole, but has 3 I–In bonds stretched by over 18%, and so has gone part of the way to a reaction."]}, "runs_below": "They are those on the slab with its adsorbate, and any that ran out of memory. The references' had like inputs, and are left out with their warnings. The first steps were stopped after six on purpose, which our DFT code can call a failure.", "run_times": ["relaxations with a learned potential, and not DFT (68 atoms): 26 s on one shared H100.", "search for poses with the learned potential PET-MAD-S 1.6.0 and D3 (68 atoms): 1,346 s on 16 vCPUs (AMD EPYC).", "r²SCAN+rVV10 first steps from several poses in our DFT code, 4 runs (68 atoms): 185 to 855 s each on 8 vCPUs (AMD EPYC, Intel Xeon).", "r²SCAN+rVV10 forces at displaced structures, for vibrations, in our DFT code (68 atoms): 5,504 s on 8 vCPUs (AMD EPYC).", "r²SCAN+rVV10 single point in our DFT code, 2 runs (68 atoms): 209 to 437 s each on 16 vCPUs (AMD EPYC).", "rev-vdW-DF2 relaxation in our DFT code, 2 runs (68 atoms): 66 to 74 s each on 8 vCPUs (AMD EPYC).", "rev-vdW-DF2 single point in our DFT code, 2 runs (68 atoms): 46 to 70 s each on 16 vCPUs (AMD EPYC).", "vdW-DF2 relaxation in our DFT code, 2 runs (68 atoms): 115 to 395 s each on 8 vCPUs (AMD EPYC, Intel Xeon).", "vdW-DF2 single point in our DFT code, 2 runs (68 atoms): 104 s each on 16 vCPUs (AMD EPYC)."]}